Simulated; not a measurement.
{"formula": "BaBiO2Br", "space_group": "Cmcm", "property": "spin–orbit splittings at the band edges", "method": {"name": "r²SCAN with spin–orbit coupling", "program": "dft", "known_error": "In our tests on 11 semiconductors with no atom heavier than tellurium, r²SCAN's split-off energies were typically 5% under the measured ones (in Carrier and Wei, arXiv:cond-mat/0403409), while its gaps are usually too narrow, and its spin splittings have had only one test against measurement (Sakano et al., arXiv:1205.3005)."}, "notes": ["The bands, and so the gap, were made self-consistent with spin–orbit coupling, with no atom moved.", "The crystal has an inversion, which with time reversal keeps every level twofold, so no band's spins are split.", "Coordinates of k are in the reciprocal axes of the conventional cell.", "The remaining notes are on the crystal's structure and ground state.", "With spin–orbit coupling a gap in r²SCAN is usually too narrow, so it needn't be nearer the real one than the gap without."], "values": {"r²SCAN_gap_without_the_coupling_eV": 3.62, "r²SCAN_gap_with_the_coupling_eV": 3.29, "valence_top_at": "zone-boundary point k = (0.5, 0.5, 0)", "conduction_bottom_at": "near k = (0.31, 0, 0)", "valence_spin_splitting_meV": 0, "valence_spin_splitting_coefficient_α_eV_Å": 0, "conduction_spin_splitting_meV": 0, "conduction_spin_splitting_coefficient_α_eV_Å": 0}, "structure": {"cell": {"a": 5.997, "b": 13.485, "c": 5.777}, "sites": [["Ba", "4c", 0, 0.1115, 0.25], ["Bi", "4c", 0, 0.4272, 0.25], ["O", "8e", 0.276, 0, 0], ["Br", "4c", 0, 0.7532, 0.25]], "relaxed_in": "r²SCAN", "starting_structure": "a calculated one from the Materials Project"}, "ground_state": {"method": "r²SCAN", "program": "dft", "energy_above_hull_meV_per_atom": 0, "magnetic_order": "none"}, "notes_on_the_results": {"notes": ["Without the coupling, neither edge is a threefold level that lies clear of the other bands, so no split-off energy is given.", "The remaining notes are on the crystal's structure and ground state.", "Without spin–orbit coupling, a wide gap in r²SCAN of an oxide of Bi is typically within about 10% of the measured edge of absorption."]}, "run_times": {"this_property": ["r²SCAN+SOC single point with band energies (10 atoms, 48 k-points, with a search for the band edges over many further k-points): 11 s on 16 vCPUs (AMD EPYC)."]}}